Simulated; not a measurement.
{"formula": "Sc8PtAl2", "space_group": "Immm", "property": "electric field gradients and quadrupole couplings", "method": {"name": "r²SCAN", "program": "dft", "known_error": "These runs use the DFT code's usual PAW data, as the ground state did."}, "notes": ["The gradients are for atoms at rest. Vzz is the tensor's principal value of largest size. A coupling is the size of eQVzz/h, for the isotope's tabulated quadrupole moment Q (Stone, IAEA, INDC(NDS)-0833, 2021). A site's number counts its element's sites in the structure's order.", "Spin–orbit coupling is left out, which can move the gradients at and beside Pt. In our tests it moved some heavy elements' by next to nothing, and Bi's in Bi₂Se₃ by over half.", "We haven't compared a gradient at Pt with measurement, so the known error doesn't cover it.", "The gradients are those of the magnetic state, whose order, uneven filling of the orbitals or slight distortion can give a site a gradient or an asymmetry that the structure's symmetry forbids. Where it makes a site's atoms differ, the largest is given. An NQR line leaves out the hyperfine field of that order, which would split it.", "The remaining notes are on the crystal's structure and ground state.", "r²SCAN can give a metal moments that are too large, or that the real one lacks, and can choose the wrong order."], "caution": "Some of these results are doubtful; see the notes after them.", "values": {"sites": {"Sc1": {"Vzz_1e21_V_per_m2": 0.53, "asymmetry": 0.16, "isotope": "45Sc", "quadrupole_coupling_size_MHz": 2.8, "highest_NQR_line_MHz": 0.599}, "Sc2": {"Vzz_1e21_V_per_m2": -0.51, "asymmetry": 0.3, "isotope": "45Sc", "quadrupole_coupling_size_MHz": 2.7, "highest_NQR_line_MHz": 0.574}, "Sc3": {"Vzz_1e21_V_per_m2": -3.52, "asymmetry": 0.58, "isotope": "45Sc", "quadrupole_coupling_size_MHz": 18.7, "highest_NQR_line_MHz": 3.88}, "Pt": {"Vzz_1e21_V_per_m2": 20.9, "asymmetry": 0.79, "Vzz_axis": "along c"}, "Al": {"Vzz_1e21_V_per_m2": -1.31, "asymmetry": 0.51, "isotope": "27Al", "quadrupole_coupling_size_MHz": 4.65, "highest_NQR_line_MHz": 1.33}}}, "structure": {"cell": {"a": 4.918, "b": 6.607, "c": 14.651}, "sites": [["Sc", "4g", 0, 0.2566, 0], ["Sc", "4i", 0, 0, 0.186], ["Sc", "8l", 0, 0.2307, 0.3662], ["Pt", "2b", 0, 0.5, 0.5], ["Al", "4j", 0.5, 0, 0.3146]], "relaxed_in": "r²SCAN", "starting_structure": "a calculated one from the Alexandria database"}, "ground_state": {"method": "r²SCAN", "program": "dft", "energy_above_hull_meV_per_atom": 74, "magnetic_order": "antiferromagnetic"}, "notes_on_the_results": {"notes": ["By Löwdin's projections in the DFT code, Pt's d orbitals hold 8.92 electrons, and dxy + dx²−y² − (dxz + dyz)/2 − dz² is +0.02, with z along the axis of Vzz. These counts move charge from anions to cations, so they compare only between sites with like neighbours, and to about 0.03 electron. A positive imbalance makes Vzz more positive, but uneven p orbitals, which aren't counted, often outweigh it.", "The gradient at Pt is what is left of large parts that cancel.", "At Sc1, Sc2, Sc3 and Al, a coarser mesh of k-points may change the gradient by up to a quarter, or by 0.04 × 10²¹ V/m² where it is small.", "The remaining notes are on the crystal's structure and ground state.", "The crystal's relaxation began in space group C2/m with 11 atoms in the primitive cell, and ended within 0.03 Å of the higher symmetry of space group Immm."]}, "run_times": {"this_property": ["r²SCAN single point with electric field gradients (22 atoms, 378 k-points, spin-polarised): 4.2 min on 16 vCPUs (Intel Xeon).", "r²SCAN single point with electric field gradients on a coarser k-mesh as a check (22 atoms, 192 k-points, spin-polarised): 3.6 min on 16 vCPUs (Intel Xeon).", "r²SCAN single point (22 atoms, 192 k-points, spin-polarised): 93 s on 16 vCPUs (AMD EPYC).", "Together these used 2.5 vCPU-hours."]}}